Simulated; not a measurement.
{"formula": "Sc5Zr5Sb6", "space_group": "Amm2", "property": "orbital make-up of the electronic states", "method": {"name": "r²SCAN, with Löwdin's projections of the states", "program": "our DFT code", "known_error": "In our tests on 61 crystals, our DFT code and VASP agreed within 0.05 eV on a centre and 1 point on a share nine times in ten, but another choice of orbitals often changes a share by 10 to 60% of itself, and typically moves a centre by 0.1 eV, or by 0.3 for an early metal's d and 0.7 for a metal's p."}, "notes": ["Our DFT code projects the states on free atoms' orbitals, made orthogonal by Löwdin's method, and our own script averages over energy, so counts and shares are approximate.", "A shell's centre is the mean energy of the middle 80% of its filled states, over all its element's atoms, and its marks are the means around their 10% and 90% points. Its count includes its share of the bonds, so a formally empty shell has one too.", "Energies are from the Fermi level, and states are counted down to −17 eV. A shell may have gaps between its marks, so its centre is a mean and needn't be a level. Weight in a distant band can pull a mark far out, and the centre too.", "Densities of states are of both spins, and are converged to about 5%, except beside narrow peaks and in dips. Those at the Fermi level are averaged over about 0.1 eV, so beside a steep edge they take in its tail.", "The rest of the states lies in shells that aren't named, such as most elements' outer s, or in no orbital, as between the atoms. Most metals' empty p shells aren't projected on, so their neighbours' counts and shares take in part of that weight.", "The d shell of Sc is wide enough to take in part of the neighbours' states, so its weight in the filled states and at the Fermi level can be too high.", "These states are calculated without spin–orbit coupling, which would split Sb 5p."], "values": {"filled_shells": {"Sc 3d": {"electrons_per_atom": 1.9, "centre_eV": -1.66, "lower_mark_eV": -5.5, "upper_mark_eV": -0.3}, "Zr 4d": {"electrons_per_atom": 3.3, "centre_eV": -1.96, "lower_mark_eV": -5.8, "upper_mark_eV": -0.4}, "Sb 5s": {"electrons_per_atom": 1.5, "centre_eV": -10.29, "lower_mark_eV": -11.1, "upper_mark_eV": -8.3}, "Sb 5p": {"electrons_per_atom": 3.7, "centre_eV": -3.62, "lower_mark_eV": -5.2, "upper_mark_eV": -2.1}}, "states_at_the_fermi_level_per_eV_per_atom": 0.5, "mean_states_per_eV_per_atom_in_ranges_from_the_fermi_level": {"−1.5 to 0 eV": 0.7, "−0.3 to 0 eV": 0.51, "0 to 0.3 eV": 0.43, "0 to 1.5 eV": 0.73}, "shares_at_the_fermi_level_percent": {"Zr 4d": 49, "Sc 3d": 36, "Sb 5p": 6, "Sb 5s": 1, "the rest": 8}, "states_at_the_fermi_level_per_eV_per_atom_of_its_element": {"Sc 3d": 0.58, "Zr 4d": 0.78, "Sb 5s": 0.008, "Sb 5p": 0.077}}, "structure": {"cell": {"a": 5.824, "b": 14.729, "c": 8.512}, "sites": [["Sc", "2a", 0, 0, 0], ["Sc", "4d", 0, 0.128, 0.3868], ["Sc", "4e", 0.5, 0.129, 0.1311], ["Zr", "2b", 0.5, 0, 0.5207], ["Zr", "8f", 0.2504, 0.1662, 0.7576], ["Sb", "2a", 0, 0, 0.641], ["Sb", "2b", 0.5, 0, 0.8797], ["Sb", "4d", 0, 0.1907, 0.0678], ["Sb", "4e", 0.5, 0.1919, 0.449]], "relaxed_in": "r²SCAN", "starting_structure": "a calculated one from the Alexandria database"}, "ground_state": {"method": "r²SCAN", "program": "our DFT code", "energy_above_hull_meV_per_atom": 0, "magnetic_order": "none"}, "notes_on_the_results": {"notes": ["Within 1.5 eV of the Fermi level the density of states, per eV and atom and averaged over about 0.1 eV, is highest (1.07) at −0.55 eV. It stays above half of that from −1.23 to −0.33 eV. Within 1.5 eV of the Fermi level it is lowest (0.19) at the lower end of that range."]}, "run_times": {"this_property": ["Our DFT code, r²SCAN single point with density of states (16 atoms, 150 k-points, 891-point k-mesh for the density of states): 95 s on 16 vCPUs (AMD EPYC)."]}}